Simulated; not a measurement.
{"formula": "Ga2Ti7O6", "space_group": "C2/m", "property": "dilute substitutional solute", "of": {"solute": "Bi"}, "method": {"name": "r²SCAN supercell, relaxed in a fixed cell and corrected for its strain", "program": "dft", "known_error": "In pure non-magnetic metals, plain r²SCAN missed 22 measured heats of solution by 0.13 eV on average and up to 0.5, 32 changes of volume by 0.6 Å³ and up to 3.8, with transition metals' the worst, and 18 bindings with a vacancy by 0.07 eV and up to 0.2, and all three heats at saturation were 0.3 to 0.7 eV too high; no compound was checked."}, "notes": ["One atom of Bi took the place of one of Ga or Ti or O in a supercell of 60 atoms that repeats every 9.3 Å, and the atoms were relaxed in the fixed cell. Each of eight unlike sites was calculated.", "An element's sites are numbered in the order in which the structure lists them."], "values": {"replaces": "Ga", "heat_of_solution_from_its_element_eV": 1.81, "chemical_potential_of_the_replaced_atom_for_that_heat_from_its_element_eV": -0.45, "heat_of_solution_at_saturation_eV": 1.81, "change_of_volume_Å3_per_solute_atom": 9.1}, "structure": {"cell": {"a": 17.243, "b": 2.964, "c": 7.213, "beta": 105.86}, "sites": [["Ga", "4i", 0.0619, 0, 0.6874], ["Ti", "2a", 0, 0, 0], ["Ti", "4i", 0.2101, 0, 0.6541], ["Ti", "4i", 0.3385, 0, 0.0394], ["Ti", "4i", 0.4259, 0, 0.6194], ["O", "4i", 0.2343, 0, 0.1475], ["O", "4i", 0.3108, 0, 0.5414], ["O", "4i", 0.4193, 0, 0.8831]], "relaxed_in": "r²SCAN", "starting_structure": "a calculated one from the Open Quantum Materials Database"}, "ground_state": {"method": "r²SCAN", "program": "dft", "energy_above_hull_meV_per_atom": 0, "magnetic_order": "none"}, "notes_on_the_results": {"notes": ["Its heat of solution on Ga is 1.81 eV, counted from rhombohedral Bi (space group R-3m). That is for the growth of the host that favours the solute most, with a chemical potential, counted from the element at 0 K, of −0.45 eV for Ga, in equilibrium with solid TiO from the Materials Project and solid Ti₃Ga₂O from Alexandria. The heat would be 4.42 eV on Ti3, 4.57 eV on Ti4, 5.79 eV on Ti1, 5.91 eV on Ti2, 5.93 eV on O3, 6.41 eV on O1 and 6.81 eV on O2, in the growth that favours each. So those differences needn't be site preferences. The Bi prefers the site of Ga to that of Ti3 by 2.98 eV where the host is grown poorest in Ga or O, and the site of Ga to that of Ti3 by 2.34 eV where it is poorest in Ti. None of the compounds of Bi that were calculated would form first in that growth, so the heat at saturation is the same. The higher the heat at saturation, the less dissolves.", "With the Bi on Ga, relaxing moves the nearest atoms: 8 Ti by 0.05 to 0.22 Å outwards; 3 Ga by 0.08 Å outwards on average. The Bi ends 0.07 Å off the site, and as nearest neighbours has 8 Ti at 2.73 to 2.90 Å, 3 Ga at 3.05 Å and 2 O at 3.28 Å. By the cell's stress and the host's bulk modulus, each atom of Bi would swell the crystal by 9.1 Å³, or 77% of a mean atom's volume. For the fixed cell's strain, 0.05 eV has been taken off its energy there. For a large misfit, larger cells changed the heats by up to 0.2 eV in our three tests, and may change them by more. This state has no moments, and no run started with one on the solute.", "On Ti3 the Bi would change the volume by +16.3 Å³, and has 4 O at 2.34 to 2.61 Å and 2 Ga at 2.70 Å. On Ti4 it would change the volume by +13.1 Å³, and has 2 O at 2.26 to 2.32 Å. On Ti1 it would change the volume by +14.2 Å³, and has 4 O at 2.33 Å. On Ti2 it would change the volume by +16.2 Å³, and has 5 O at 2.37 to 2.45 Å and 1 Ga at 2.61 Å. On O3 it would change the volume by +24.5 Å³, and has 4 Ti at 2.45 to 2.65 Å and 3 O at 2.47 to 2.89 Å.", "No site between the atoms was calculated. Each cell was relaxed again after the Bi had been pushed 0.3 Å off its place, so that no symmetry could hold it. That gained no more than 0.02 eV. A lower form may still have been missed. Zero-point motion and the entropy of vibrations are left out."]}, "run_times": {"this_property": ["Choice of a supercell: 2 s on 16 vCPUs (AMD EPYC).", "r²SCAN single point (15 atoms, 840 k-points): 53 s on 16 vCPUs (AMD EPYC).", "r²SCAN single point, 18 runs: from 43 s to 6.8 min (both of those: 60 atoms, 3×3×3 k-mesh, spin-polarised) on 16 vCPUs (AMD EPYC), summing to 48 min.", "r²SCAN relaxation in a fixed cell, 24 runs (60 atoms, 3×3×3 k-mesh): from 36 s (5 steps) to 3.7 min (17 steps) on 16 vCPUs, summing to 34 min.", "Together these used 22 vCPU-hours.", "Its runs, timed or not, include those on the perfect crystal, but not any shared ones behind its elements' energies and its competing phases."]}}